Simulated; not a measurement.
{"reaction": "Ru(iPrCp)2 → Ru(iPrCp) + iPrCp", "what": "Loss of iPrCp from bis(isopropylcyclopentadienyl)ruthenium as a radical, in the gas", "ligands": {"iPrCp": "isopropylcyclopentadienyl"}, "about": "Each species is calculated as one uncharged molecule in vacuum, in its lowest form found, whatever its form in a real solid, liquid or vapour. Molecules are chosen to fill series, and some have never been made.", "series": ["Loss of iPrCp from M(iPrCp)2 as a radical, in the gas", "Loss of X from RuX2 as a radical, in the gas"], "method": {"program": "The DFT code, in Gaussian basis sets, with all electrons and scalar relativity (X2C).", "structures": "Shapes, conformers and spins were searched with the learned potential OrbMol-v2. The lowest few of each spin were then relaxed in PBE0-D3(BJ), which also gave the harmonic vibrations. That used x2c-TZVPPall on C and H, and the energies' basis on other atoms.", "energies": "Single points on those structures, each with a search for lower electronic states, in x2c-TZVPPall (quadruple zeta from K on) with added diffuse functions, and with no counterpoise correction. Open shells are unrestricted, and so is a singlet where that lowers it. Each species has the spin that is lowest in ωB97M-V, which is the main method. ωB97M(2) is a double hybrid. Its second-order term can fail badly for a partly filled d shell, above all in the first row.", "CCSD(T)": "On restricted Hartree–Fock orbitals, in x2c-TZVPPall, plus MP2's change on going to x2c-QZVPPall with added diffuse functions. Hf to Hg instead have cc-pwCVTZ-PP and cc-pwCVQZ-PP, with core potentials. The valence is correlated, with any shells just under it, and the rest is frozen. It isn't extrapolated to a complete basis.", "thermal_terms": "An ideal gas at 1 bar, of rigid rotors with PBE0-D3(BJ)'s unscaled harmonic vibrations. The entropy of modes under about 100 cm⁻¹ is damped by Grimme's formula. Only one conformer counts, so entropies and free energies of floppy molecules are rough. All the methods share these terms, and the spin–orbit shift.", "charges_and_bond_orders": "Intrinsic charges and spin populations come from the DFT code's own form of intrinsic atomic orbitals, and bond orders are Wiberg–Mayer indices in similar orbitals.", "spin_orbit_coupling": "Its shift is that of self-consistent two-component PBE0, in a triple-zeta basis with spin–orbit core potentials on heavy atoms. A light degenerate radical has its first-order lowering instead, and a free F, Cl or Br atom has its hydride's shift plus that lowering (an atom's from the DFT code's built-in PBE atom)."}, "check_against_measurements": "This reaction counts as unchecked, as the check had too few cases like it. On 30 measured transition metals' bond enthalpies (nearly all to F, Cl or methyl, and none of them to Zr or Hf), ωB97M-V is off by a mean of 18 kJ/mol (4.8%), and passes the marks that were set beforehand.", "check_of_the_search": "Of 139 random reactions that were searched again, with 2.5 times the effort and other random starts, 0 of 263 species and 2 of 32 saddles came out over 4 kJ/mol lower. The largest fall in a barrier was 41 kJ/mol (13%). The reaction enthalpies moved by a mean of 0.1 kJ/mol (0.04%). That leaves out 1 whose repeat hadn't ended.", "doubts": ["Some of these results are doubtful; see the notes after them."], "products_less_reactants": {"enthalpy_at_298_K_kJ_per_mol": {"ωB97M-V": 582.5, "PBE0-D3(BJ)": 575.6, "r²SCAN-D4": 570.7, "ωB97M(2)": 633.3, "CCSD(T)": 615.8}, "agreement": "The 5 values agree on its sign. They span 63 kJ/mol, or 11% of ωB97M-V's.", "its_parts_kJ_per_mol": {"ωB97M-V electronic energy": 601.5, "spin–orbit shift": -1.5, "PBE0-D3(BJ) zero-point energy": -21.9, "heating to 298 K": 4.5}, "PBE0-D3(BJ)_entropy_at_298_K_J_per_mol_K": 250, "ωB97M-V_Gibbs_energy_at_1_bar_kJ_per_mol": {"298 K": 508, "500 K": 456, "700 K": 404}, "D3(BJ)_dispersion's_part_of_PBE0's_value_kJ_per_mol": 27.7}, "the_broken_bond_in_PBE0-D3(BJ)": {"ligand": "iPrCp", "binds": "by 5 of its 5 possible donor atoms", "distances_Å": {"Ru–C": [2.168, 2.169, 2.169, 2.171, 2.18]}, "sum_of_those_bonds'_orders": 1.72, "ligand's_intrinsic_charge_e": -0.29, "ligand's_Bader_charge_e": -0.3, "electronic_energy_to_part_the_unrelaxed_fragments_kJ_per_mol": 628, "their_relaxation_afterwards_kJ_per_mol": {"the rest": -10, "the ligand": -23}}, "ceilings_on_the_rate": {"method": "A rough ceiling, as no path was searched: the equilibrium constant, times the rate at which the two products would rejoin if every collision of hard spheres 5 Å across did so, and at most kT/h. A barrier to rejoining, a change of spin or the need to line up makes the real rate lower, perhaps by powers of ten. It's the forward rate alone, in the high-pressure limit, so a small molecule at a reactor's pressure can be far slower, and a surface far faster. The rates aren't checked against measurements, and an error of 10 kJ/mol changes one 8-fold at 300 °C. The methods share their entropies, whose error can be tenfold too, and isn't in the spread.", "200 °C": {"log10_of_the_rate_per_s": {"ωB97M-V": -41.4, "PBE0-D3(BJ)": -40.7, "r²SCAN-D4": -40.1, "ωB97M(2)": -47.0, "CCSD(T)": -45.1}, "spread_across_methods_in_powers_of_ten": 6.9, "in_ωB97M-V": {"set_by": "the products' parting", "ΔH_kJ_per_mol": 583, "log10_of_the_prefactor_of_exp(−ΔH/RT)_per_s": 22.9}}, "300 °C": {"log10_of_the_rate_per_s": {"ωB97M-V": -30.2, "PBE0-D3(BJ)": -29.5, "r²SCAN-D4": -29.1, "ωB97M(2)": -34.8, "CCSD(T)": -33.2}, "spread_across_methods_in_powers_of_ten": 5.7, "in_ωB97M-V": {"set_by": "the products' parting", "ΔH_kJ_per_mol": 582, "log10_of_the_prefactor_of_exp(−ΔH/RT)_per_s": 22.9}}, "400 °C": {"log10_of_the_rate_per_s": {"ωB97M-V": -22.3, "PBE0-D3(BJ)": -21.7, "r²SCAN-D4": -21.4, "ωB97M(2)": -26.2, "CCSD(T)": -24.9}, "spread_across_methods_in_powers_of_ten": 4.9, "in_ωB97M-V": {"set_by": "the products' parting", "ΔH_kJ_per_mol": 581, "log10_of_the_prefactor_of_exp(−ΔH/RT)_per_s": 22.8}}}, "species": [{"species": "Ru(iPrCp)2", "name": "bis(isopropylcyclopentadienyl)ruthenium", "formula": "C16H22Ru", "spin": "singlet", "spins_tried": ["singlet", "triplet", "quintet"], "starts_relaxed": {"by the learned potential": 46, "by DFT, until clearly higher": 7}, "in_PBE0-D3(BJ)": {"bonds_to_the_centre": [{"ligand": "iPrCp", "count": 2, "binds": "by 5 of its 5 possible donor atoms", "distances_Å": {"Ru–C": [2.168, 2.169, 2.17, 2.17, 2.174]}, "sum_of_those_bonds'_orders": 1.72, "ligand's_intrinsic_charge_e": -0.29}], "angles_degrees": {"iPrCp–Ru–iPrCp": [180]}, "centre's_charge_e": {"intrinsic": 0.58, "Bader": 0.61}, "dipole_moment_D": 0.32, "highest_filled_level_eV": -5.92, "orbital_gap_eV": 5.71, "zero_point_energy_kJ_per_mol": 889.3, "entropy_at_298_K_J_per_mol_K": 541, "strongest_harmonic_infrared_bands_[cm⁻¹,km/mol]": [[824, 35], [3040, 36], [3048, 79], [3118, 51], [3127, 127]], "atoms_Å": "Ru 0.000 0.000 0.000; C 2.048 -0.515 0.492; C 1.296 -1.716 0.323; C 1.153 -2.803 1.345; C -0.139 -3.589 1.188; C 2.365 -3.732 1.294; C 0.822 -1.725 -1.024; C 1.273 -0.540 -1.672; C 2.032 0.211 -0.732; H 2.556 -0.219 1.398; H 1.139 -2.319 2.328; H -0.151 -4.137 0.242; H -1.004 -2.925 1.203; H -0.244 -4.321 1.991; H 3.294 -3.178 1.436; H 2.420 -4.234 0.325; H 2.301 -4.498 2.070; H 0.222 -2.499 -1.478; H 1.075 -0.263 -2.696; H 2.513 1.159 -0.917; C -0.985 1.914 0.269; C -0.931 1.243 1.530; C -0.313 1.765 2.795; C 0.089 0.644 3.742; C 0.868 2.683 2.520; C -1.670 0.028 1.381; C -2.168 -0.045 0.050; C -1.744 1.124 -0.639; H -0.529 2.863 0.039; H -1.087 2.361 3.297; H -0.762 0.023 4.026; H 0.833 -0.001 3.270; H 0.519 1.054 4.658; H 1.286 3.059 3.456; H 0.583 3.546 1.916; H 1.651 2.142 1.984; H -1.832 -0.708 2.152; H -2.765 -0.845 -0.360; H -1.960 1.370 -1.667"}}, {"species": "Ru(iPrCp)", "name": "(isopropylcyclopentadienyl)ruthenium", "formula": "C8H11Ru", "spin": "doublet", "⟨S²⟩_in_ωB97M-V": 0.757, "spins_tried": ["doublet", "quartet", "sextet"], "electronic_energies_of_other_low_spins_over_this_one_kJ_per_mol": {"quartet": {"ωB97M-V": 29.7, "PBE0-D3(BJ)": 29.6, "r²SCAN-D4": 30.0, "ωB97M(2)": 55.6}}, "starts_relaxed": {"by the learned potential": 74, "by DFT, until clearly higher": 5}, "in_PBE0-D3(BJ)": {"bonds_to_the_centre": [{"ligand": "iPrCp", "count": 1, "binds": "by 5 of its 5 possible donor atoms", "distances_Å": {"Ru–C": [2.088, 2.116, 2.122, 2.16, 2.163]}, "sum_of_those_bonds'_orders": 2.4, "ligand's_intrinsic_charge_e": -0.33}], "centre's_charge_e": {"intrinsic": 0.33, "Bader": 0.31}, "centre's_intrinsic_spin_population": 0.81, "dipole_moment_D": 1.36, "highest_filled_level_eV": -3.97, "orbital_gap_eV": 2.29, "zero_point_energy_kJ_per_mol": 436.3, "entropy_at_298_K_J_per_mol_K": 414, "strongest_harmonic_infrared_bands_[cm⁻¹,km/mol]": [[235, 40], [795, 40], [3038, 35], [3043, 24], [3117, 93]], "atoms_Å": "Ru 0.000 0.000 0.000; C -0.612 2.065 -0.199; C -1.660 1.223 0.328; C -3.033 1.051 -0.248; C -3.935 2.200 0.199; C -3.017 0.928 -1.765; C -1.242 0.723 1.613; C 0.107 1.115 1.795; C 0.494 1.950 0.677; H -0.654 2.650 -1.105; H -3.439 0.121 0.165; H -3.567 3.150 -0.196; H -3.963 2.278 1.286; H -4.956 2.056 -0.162; H -2.374 0.106 -2.089; H -4.023 0.746 -2.148; H -2.646 1.844 -2.230; H -1.846 0.137 2.290; H 0.731 0.879 2.644; H 1.453 2.433 0.559"}}, {"species": "iPrCp", "name": "isopropylcyclopentadienyl radical", "formula": "C8H11", "smiles": "CC(C)C1=CC=C[CH]1", "spin": "doublet", "⟨S²⟩_in_ωB97M-V": 0.766}], "notes_on_the_results": {"doubts": ["ωB97M-V's reaction energy is 33 kJ/mol below CCSD(T)'s 635 (both electronic), so the main value is unsure.", "The reaction energy by ωB97M(2) lies 51 kJ/mol outside the range of ωB97M-V, PBE0-D3(BJ) and r²SCAN-D4. Either side may be wrong, as where one determinant describes a species badly."]}, "run_times": ["search over shapes, conformers and spins, with the learned potential OrbMol-v2, 3 runs (19 to 39 atoms): 40 to 449 s each on 4 vCPUs (AMD EPYC).", "PBE0-D3(BJ) relaxations and vibrations, in the DFT code (39 atoms): 1,812 s on 16 vCPUs (AMD EPYC).", "single points in four functionals, with PBE0's charges and bond orders, in the DFT code (39 atoms): 636 s on 16 vCPUs (AMD EPYC).", "PBE0-D3(BJ) relaxations and vibrations, in the DFT code, 2 runs (19 to 20 atoms): 66 to 1,275 s each on 8 vCPUs (AMD EPYC).", "single points in four functionals, with PBE0's charges and bond orders, in the DFT code, 3 runs (19 to 20 atoms): 61 to 522 s each on 8 vCPUs (AMD EPYC).", "PBE0 single points without and with spin–orbit coupling, in the DFT code (39 atoms): 40 s on 16 vCPUs (AMD EPYC).", "CCSD(T) in a triple-zeta basis, and MP2 in a quadruple-zeta one, in the DFT code, 2 runs (20 to 39 atoms): 222 to 247 s each on one H200.", "PBE0 single points without and with spin–orbit coupling, in the DFT code (20 atoms): 163 s on 8 vCPUs (AMD EPYC).", "PBE0 single points without and with spin–orbit coupling, in the DFT code (19 atoms): 45 s on 4 vCPUs (AMD EPYC).", "CCSD(T) in a triple-zeta basis, and MP2 in a quadruple-zeta one, in the DFT code, in which at least one calculation stopped for want of memory (19 atoms): 153 s on 16 vCPUs (AMD EPYC).", "CCSD(T) in a triple-zeta basis, and MP2 in a quadruple-zeta one, in the DFT code (19 atoms): 523 s on 32 vCPUs (AMD EPYC).", "PBE0-D3(BJ) single points of the two unrelaxed fragments, in the DFT code (20 atoms): 22 s on 16 vCPUs (AMD EPYC)."]}